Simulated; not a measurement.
{"formula": "ScRuSbO6", "space_group": "P4_2nm", "property": "orbital make-up of the electronic states", "method": {"name": "r²SCAN, with Löwdin's projections of the states", "program": "our DFT code", "known_error": "In our tests on 61 crystals, our DFT code and VASP agreed within 0.05 eV on a centre and 1 point on a share nine times in ten, but another choice of orbitals often changes a share by 10 to 60% of itself, and typically moves a centre by 0.1 eV, or by 0.3 for an early metal's d and 0.7 for a metal's p."}, "notes": ["Our DFT code projects the states on free atoms' orbitals, made orthogonal by Löwdin's method, and our own script averages over energy, so counts and shares are approximate.", "A shell's centre is the mean energy of the middle 80% of its filled states, over all its element's atoms, and its marks are the means around their 10% and 90% points. Its count includes its share of the bonds, so a formally empty shell has one too.", "What a shell has below the lowest energy that is counted, as in the 2s bands of N, O and F, is left out, so its count can be short.", "Energies are from the valence-band top, and states are counted down to −12 eV, or −17 for Sb 5s. A shell may have gaps between its marks, so its centre is a mean and needn't be a level. Weight in a distant band can pull a mark far out, and the centre too.", "The shares of the highest filled and the lowest empty state are means over any states that are degenerate with them. Those within 0.3 eV can differ, since a flatter band nearby can outweigh that state.", "The rest of the states lies in shells that aren't named, such as most elements' outer s, or in no orbital, as between the atoms. Most metals' empty p shells aren't projected on, so their neighbours' counts and shares take in part of that weight.", "The d shell of Sc is wide enough to take in part of the neighbours' states, so its weight in the filled states can be too high.", "These states are calculated without spin–orbit coupling, which would split Sb 5p.", "The remaining notes are on the crystal's structure and ground state.", "The magnetic orders were compared without spin–orbit coupling, which is strong on Ru, and can change which is lowest.", "r²SCAN can choose the wrong magnetic order, or give one to a crystal that really has none."], "caution": "The crystal's structure or ground state is in some doubt; see the notes after the results.", "values": {"filled_shells": {"Sc 3d": {"electrons_per_atom": 1.1, "centre_eV": -4.07, "lower_mark_eV": -6.6, "upper_mark_eV": -1.9}, "Ru 4d": {"electrons_per_atom": 5.8, "centre_eV": -3.26, "lower_mark_eV": -6.6, "upper_mark_eV": -0.2}, "Sb 5s": {"electrons_per_atom": 0.7, "centre_eV": -9.01, "lower_mark_eV": -9.5, "upper_mark_eV": -3.9}, "Sb 5p": {"electrons_per_atom": 1.0, "centre_eV": -5.93, "lower_mark_eV": -7.0, "upper_mark_eV": -3.1}, "O 2p": {"electrons_per_atom": 5.0, "centre_eV": -3.75, "lower_mark_eV": -6.6, "upper_mark_eV": -1.7}}, "shares_within_0.3_eV_of_the_valence_band_top_percent": {"Ru 4d": 72, "O 2p": 21, "Sb 5s": 2, "Sb 5p": 1, "Sc 3d": 1, "the rest": 2}, "shares_within_0.3_eV_of_the_conduction_band_bottom_percent": {"Ru 4d": 69, "O 2p": 24, "Sc 3d": 3, "Sb 5p": 1, "Sb 5s": 1, "the rest": 2}, "shares_of_the_highest_filled_state_percent": {"Ru 4d": 72, "O 2p": 21, "Sb 5p": 2, "Sc 3d": 2, "Sb 5s": 1, "the rest": 2}, "shares_of_the_lowest_empty_state_percent": {"Ru 4d": 70, "O 2p": 20, "Sc 3d": 5, "Sb 5s": 2, "Sb 5p": 1, "the rest": 2}}, "structure": {"cell": {"a": 4.679, "c": 9.415}, "sites": [["Sc", "2a", 0, 0, 0], ["Ru", "2a", 0, 0, 0.3304], ["Sb", "2a", 0, 0, 0.664], ["O", "4c", 0.1866, 0.1866, 0.4956], ["O", "4c", 0.2004, 0.2004, 0.1661], ["O", "4c", 0.2017, 0.2017, 0.8235]], "relaxed_in": "r²SCAN", "starting_structure": "a calculated one from the Alexandria database"}, "ground_state": {"method": "r²SCAN", "program": "our DFT code", "energy_above_hull_meV_per_atom": 39, "magnetic_order": "antiferromagnetic"}, "notes_on_the_results": {"notes": ["The remaining notes are on the crystal's structure and ground state.", "Without a U, the gap in r²SCAN of a compound with moments on an open d shell can be several times too narrow."]}, "run_times": {"this_property": ["Our DFT code, r²SCAN single point with density of states (36 atoms, 5×5×5 k-mesh, 9×9×9 k-mesh for the density of states, spin-polarised): 4.0 min on 16 vCPUs (AMD EPYC)."]}}